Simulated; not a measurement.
{"title": "The resistivity that dilute F adds to NiSi2", "method": "Plane-wave PAW DFT in our DFT code, at 570 eV with a Fermi–Dirac smearing of 0.1 eV. In a small cell of 81 sites, r²SCAN relaxed each defect from one or more shaken starts with no symmetry, and the lowest end was searched for lower electronic and magnetic states in each functional but LAK, which is run without spin, and only where r²SCAN finds no moment. A moment that gains under 0.01 eV is dropped. That form, and up to two within 0.2 eV of it, were then relaxed with their symmetry held in a large cell of 192 sites at the crystal's own lattice, which chose between them. The resistivity is that of a lone defect in the infinite metal, to all orders in the large cell's self-consistent potential (on 3×3×3 k-points), and is averaged over its equivalent sites and orientations. One at.% is one defect for each 100 of the crystal's atoms. PBEsol, RPBE and LAK take the same structure, scaled to their own volume of the crystal. It's the cold, dilute limit, with no phonons, clusters or Kondo effect, and with no spin–orbit coupling unless that is named.", "our tests": "In our r²SCAN tests on about ten symmetric defects in six good metals, a denser mesh or a smearing of 0.04 eV changed the resistivity by at most 2%, and a cell of half the size by at most 4% (or 5% for one very weak scatterer). On 28 impurities' places, about twice as many fresh starts of the same kinds found nothing lower by more than about 0.01 eV, but other kinds of start often did. The functionals' spread is no bound on the error. Every guest between the sites also had a separate search, which began with it in a host atom's place. That found a lower form for about one in twelve, all in compounds, and their records give that form or tell of it. About half of all the guests between the sites also had a wider search in VASP, which led to a form lower than ours for about 4% of them, so some of the rest probably have one too. Where H, B, C, N, O, F, P, S, Cl or Ar stands for a host atom, it was also searched from farther off that site. That found a lower form or pair at about one site in five, as their records say. Other guests had that search only in a few roomy hosts. About 600 of the searched sites also had a wider search in VASP, which led to a still lower form or pair at about 4% of them, so some of the rest probably have one too.", "lab check": "This method passed its lab check on elemental metals. The main method differed from the measured residual resistivities of 67 solutes and vacancies, in 12 elemental metals, by 30% on average, where our limit for passing is 35%. The 6 vacancies were off by a factor of 1.6 on average (5 too high), and the 12 solutes in cobalt by a factor of 1.6 on average (11 too low). The worst was a magnetic solute, too low by a factor of 4.9 in r²SCAN, but within a quarter in three other functionals. The main method differed from 6 less certain values, among them Ru's only two, by a factor of 2.3 on average. We found no measurement for Rh, Ir or a compound.", "host": {"formula": "NiSi2", "structure": "fluorite", "space group": "Fm-3m (225)", "a, b and c in r²SCAN, Å": [5.386, 5.386, 5.386], "note": "By our own energies silicon separates from this compound before it reaches its exact composition. Even beside silicon, Ni would occupy more than 2% of the Si sites at 400 °C in r²SCAN and RPBE, though not in PBEsol, so the real crystal may never be dilute in its defects."}, "defects": [{"defect": "F between the sites", "the added resistivity in the dilute limit, in µΩ·cm per at.%, as a mean over directions": {"r²SCAN": 0.943, "PBEsol": 1.0, "RPBE": 1.03, "LAK": 0.929}, "the methods' range, as % of their mean": 10, "that resistivity from the small cell, in r²SCAN": {"relaxed": 0.714}, "the relaxed defect, in r²SCAN": {"nearest atoms' distances from it, Å (and those of their sites in the perfect crystal)": ["8 Si at 2.35 (2.33)", "6 Ni at 2.75 (2.69)"], "largest move of a host atom, Å": 0.06, "swelling of the crystal at a fixed number of sites, Å³, from the stress": 6.1, "Bader charge, e": -0.89, "host atoms' median Bader charges, e": {"Ni": -0.99, "Si": 0.49}}, "search": {"starts": 4, "of which ended in this form": 3, "next lowest ends, in r²SCAN": [{"eV higher, in the small cell": 0.89, "nearest atoms": {"Si": 2, "Ni": 1}, "shortest distance, Å": 1.77}]}, "doubts": ["Some of these results are doubtful; see the notes after them."], "notes_on_the_results": {"doubts": ["The small cell's value is 24% lower, so the large one's may not have converged."]}}, {"defect": "F bound to a vacancy on the Ni site", "the added resistivity in the dilute limit, in µΩ·cm per at.%, as a mean over directions": {"r²SCAN": 34.1, "PBEsol": 29.4, "RPBE": 26.7, "LAK": 36.3}, "the methods' range, as % of their mean": 30, "that resistivity from the small cell, in r²SCAN": {"relaxed": 35.2, "with the host's atoms left on their sites": 26.7}, "the relaxed defect, in r²SCAN": {"nearest atoms' distances from it, Å (and those of their sites in the perfect crystal)": ["2 Si at 1.78 (1.48)"], "largest move of a host atom, Å": 0.36, "distance from the site's middle, Å": 1.29, "swelling of the crystal at a fixed number of sites, Å³, from the stress": 7.8, "Bader charge, e": -1.01, "host atoms' median Bader charges, e": {"Ni": -0.98, "Si": 0.49}}, "search": {"starts": 6, "of which ended in this form": 6}}, {"defect": "F bound to a vacancy on the Si site", "the added resistivity in the dilute limit, in µΩ·cm per at.%, as a mean over directions": {"r²SCAN": 36.1, "PBEsol": 31.4, "RPBE": 28.7, "LAK": 38.4}, "the methods' range, as % of their mean": 29, "that resistivity from the small cell, in r²SCAN": {"relaxed": 36.0, "with the host's atoms left on their sites": 34.0}, "the relaxed defect, in r²SCAN": {"nearest atoms' distances from it, Å (and those of their sites in the perfect crystal)": ["1 Si at 1.68 (1.56)", "1 Ni at 2.05 (1.78)"], "largest move of a host atom, Å": 0.33, "distance from the site's middle, Å": 1.15, "swelling of the crystal at a fixed number of sites, Å³, from the stress": 1.6, "Bader charge, e": -0.91, "host atoms' median Bader charges, e": {"Ni": -0.98, "Si": 0.49}}, "search": {"starts": 6, "of which ended in this form": 6}}], "where it sits": {"about": "Each place's energy over the lowest one's, in eV, with any host atom that it replaces returned to the crystal. Vibrations are left out, and this doesn't say how much dissolves. The energies depend on the host's chemical potentials, and are given at the two outer bounds, where one of its own point defects costs nothing. A compound that forms a second phase first can stop an eV or more short of either. A functional is left out if those defects lack it, or if in it they would form by themselves. A place that is lowest at both bounds is lowest at any composition, and otherwise these don't settle it.", "at the bound that is rich in Ni": {"between the sites": {"r²SCAN": 0.94, "PBEsol": 0.37, "RPBE": 0.76}, "bound to a vacancy on the Ni site": {"r²SCAN": 1.6, "PBEsol": 1.25, "RPBE": 1.35}, "bound to a vacancy on the Si site": {"r²SCAN": 0.0, "PBEsol": 0.0, "RPBE": 0.0}}, "at the bound that is rich in Si": {"between the sites": {"r²SCAN": 0.84, "PBEsol": 0.54, "RPBE": 0.73}, "bound to a vacancy on the Ni site": {"r²SCAN": 0.0, "PBEsol": 0.0, "RPBE": 0.0}, "bound to a vacancy on the Si site": {"r²SCAN": 0.64, "PBEsol": 0.88, "RPBE": 0.62}}, "halfway between those": {"between the sites": {"r²SCAN": 0.57, "PBEsol": 0.02, "RPBE": 0.43}, "bound to a vacancy on the Ni site": {"r²SCAN": 0.48, "PBEsol": 0.19, "RPBE": 0.36}, "bound to a vacancy on the Si site": {"r²SCAN": 0.0, "PBEsol": 0.0, "RPBE": 0.0}}}, "series": ["The resistivity of F between the sites in conductors for wiring", "The resistivity of foreign atoms between the sites of NiSi2", "The resistivity of F in place of an atom in conductors for wiring", "The resistivity of foreign atoms on the Ni site of NiSi2", "The resistivity of foreign atoms on the Si site of NiSi2"], "structures, in r²SCAN": {"crystal": {"primitive vectors, Å": [[0.0, 2.6932, 2.6932], [2.6932, 0.0, 2.6932], [2.6932, 2.6932, 0.0]], "atoms, Å": ["Ni 0 0 0", "Si 1.3466 1.3466 1.3466", "Si 4.0397 4.0397 4.0397"], "supercell, in primitive vectors": [[4, 0, 0], [0, 4, 0], [0, 0, 4]]}, "F between the sites": {"place in the crystal, Å": [2.693, 2.693, 2.693], "nearest atoms, from there": ["F 0 0 0", "Si -1.356 -1.356 -1.356", "Si 1.356 1.356 1.356", "Si 1.356 1.356 -1.356", "Si -1.356 -1.356 1.356", "Si 1.356 -1.356 1.356", "Si -1.356 1.356 -1.356", "Si -1.356 1.356 1.356", "Si 1.356 -1.356 -1.356", "Ni 0 0 -2.752", "Ni 0 -2.752 0", "Ni 2.752 0 0", "Ni -2.752 0 0", "Ni 0 2.752 0", "Ni 0 0 2.752"]}, "F bound to a vacancy on the Ni site": {"place in the crystal, Å": [0.0, 0.0, 0.0], "nearest atoms, from there": ["F -0.911 -0.911 0", "Si 1.207 1.207 1.33", "Si 1.207 1.207 -1.33", "Si -1.288 1.421 -1.37", "Si -1.288 1.421 1.37", "Si 1.421 -1.288 -1.37", "Si 1.421 -1.288 1.37", "Si -1.568 -1.568 1.52", "Si -1.568 -1.568 -1.52", "Ni 2.581 2.581 0", "Ni 0.009 -2.656 2.658", "Ni -2.656 0.009 -2.658", "Ni -2.656 0.009 2.658", "Ni 0.009 -2.656 -2.658", "Ni -2.688 2.704 0", "Ni 2.704 -2.688 0", "Ni 2.751 0.019 2.76", "Ni 0.019 2.751 -2.76", "Ni 0.019 2.751 2.76", "Ni 2.751 0.019 -2.76", "Ni -2.847 -2.847 0", "Si 1.337 4.024 1.352", "Si 1.337 4.024 -1.352", "Si 4.024 1.337 1.352", "Si 4.024 1.337 -1.352"]}, "F bound to a vacancy on the Si site": {"place in the crystal, Å": [1.347, 1.347, 1.347], "nearest atoms, from there": ["F 0.097 1.139 -0.097", "Ni -1.383 -1.35 -1.402", "Ni 1.402 -1.35 1.383", "Ni 1.538 1.329 -1.538", "Si 0.006 -2.569 -0.006", "Ni -1.575 1.407 1.575", "Si -0.035 0.002 2.665", "Si -2.665 0.002 0.035", "Si 2.722 -0.027 -0.033", "Si 0.033 -0.027 -2.722", "Si -0.167 2.773 0.167", "Si -2.669 -2.655 -0.007", "Si 0.007 -2.655 2.669", "Si -0.003 -2.67 -2.682", "Si 2.682 -2.67 0.003", "Si 2.681 0.021 2.683", "Si -2.683 0.021 -2.681", "Si 2.715 2.684 -0.052", "Si 0.052 2.684 -2.715", "Si -0.046 2.671 2.729", "Si -2.729 2.671 0.046", "Si 2.734 -0.091 -2.734", "Si -2.756 -0.054 2.756", "Ni 1.332 3.992 1.322", "Ni -1.322 3.992 -1.332", "Ni -1.343 -4.021 1.343", "Ni 1.347 -4.025 -1.347"]}}, "run_times": ["r²SCAN relaxation of the perfect crystal in our DFT code (3 atoms): 9 s on 8 vCPUs (AMD EPYC).", "r²SCAN relaxations from several starts, without symmetry, in our DFT code, 3 runs (81 to 82 atoms): 994 to 3,299 s each on 16 vCPUs (Intel Xeon, Intel Xeon 6975P-C).", "r²SCAN search for lower electronic states in our DFT code, 3 runs (81 to 82 atoms): 251 to 345 s each on 16 vCPUs (AMD EPYC).", "PBEsol stresses of the perfect crystal, for its volume, in our DFT code (3 atoms): 7 s on 8 vCPUs (AMD EPYC).", "PBEsol search for lower electronic states in our DFT code, 3 runs (81 to 82 atoms): 174 to 412 s each on 16 vCPUs (AMD EPYC, AMD EPYC 9755, Intel Xeon Platinum 8375C).", "RPBE stresses of the perfect crystal, for its volume, in our DFT code (3 atoms): 7 s on 8 vCPUs (AMD EPYC).", "RPBE search for lower electronic states in our DFT code, 3 runs (81 to 82 atoms): 148 to 380 s each on 16 vCPUs (AMD EPYC, Intel Xeon, Intel Xeon 6975P-C).", "r²SCAN relaxation in our DFT code, 4 runs (192 to 193 atoms): 86 to 1,037 s each on 16 vCPUs (Intel Xeon, Intel Xeon 6975P-C).", "r²SCAN residual resistivity in our DFT code, 8 runs (81 to 193 atoms): 28 to 699 s each on 16 vCPUs (AMD EPYC 9755, AMD EPYC 9R45, Intel Xeon, Intel Xeon 6975P-C).", "PBEsol residual resistivity in our DFT code, 3 runs (192 to 193 atoms): 237 to 1,084 s each on 16 vCPUs (Intel Xeon, Intel Xeon 6975P-C).", "RPBE residual resistivity in our DFT code, 3 runs (192 to 193 atoms): 112 to 316 s each on 16 vCPUs (AMD EPYC, Intel Xeon 6975P-C).", "LAK stresses of the perfect crystal, for its volume, in our DFT code (3 atoms): 10 s on 8 vCPUs (AMD EPYC).", "LAK residual resistivity in our DFT code, 3 runs (192 to 193 atoms): 283 to 503 s each on 16 vCPUs (AMD EPYC, Intel Xeon).", "r²SCAN single point on the perfect supercell in our DFT code, 2 runs (81 to 192 atoms): 11 to 22 s each on 16 vCPUs (AMD EPYC).", "PBEsol single point on the perfect supercell in our DFT code (192 atoms): 18 s on 16 vCPUs (AMD EPYC).", "RPBE single point on the perfect supercell in our DFT code (192 atoms): 20 s on 16 vCPUs (AMD EPYC).", "r²SCAN stresses of the perfect crystal, for its volume, in our DFT code (3 atoms): 10 s on 8 vCPUs (AMD EPYC)."]}